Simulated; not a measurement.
{"formula": "LaGa", "space_group": "Cmcm", "property": "magnetic moments under pressure", "method": {"name": "r²SCAN, from cells of slightly less and more volume with the shape and atoms relaxed, at 0 K", "program": "dft", "known_error": "In our tests of r²SCAN on three strongly magnetic metals, the net moment's fall with pressure was within 12% of the measured one in two of them, but three times too small in YFe₂, and in 29 crystals whose d ln m/d ln V was 1 or more, another meta-GGA found no magnetic order in half, and typically differed by a factor of two in the rest."}, "caution": "Some of these results are doubtful; see the notes after them.", "values": {"log_moment_slope_with_log_volume": null, "hydrostatic_bulk_modulus_GPa": 48.0}, "structure": {"cell": {"a": 4.599, "b": 11.482, "c": 4.249}, "sites": [["La", "4c", 0, 0.1389, 0.25], ["Ga", "4c", 0, 0.4328, 0.25]], "relaxed_in": "r²SCAN", "starting_structure": "a calculated one from the Materials Project"}, "ground_state": {"method": "r²SCAN", "program": "dft", "energy_above_hull_meV_per_atom": 0, "magnetic_order": "ferromagnetic", "kind_of_order_is_decided_in_this_method": false}, "notes_on_the_results": {"notes": ["With 2% less and more volume (steps of 0.02 in ln V), and the shape and atoms relaxed, in the same magnetic order, the pressure changes by +0.99 and −0.93 GPa, which is a bulk modulus of 48.0 GPa. Each 1% of volume changes a by 0.32%, b by 0.37% and c by 0.30%.", "The integral of the spin density's size, which is 0.05 μB per atom, changes by −0.01% when squeezed and by −5.21% when stretched. Those make no single slope, as where the spin state changes. The squeezed side alone gives a d ln m/d ln V of 0.01 and the stretched side −2.61, and neither counts as a result.", "Its elastic constants didn't settle whether the structure is mechanically stable, and these results are for it with its symmetry kept.", "The remaining notes are on the crystal's structure and ground state.", "Learned potentials relaxed some other structures of this formula and put them higher, and DFT didn't calculate them, so one may still be lower.", "DFT often gives a metal weak moments that the real one lacks, so this one's may not be real."]}, "run_times": {"this_property": ["r²SCAN relaxation in a fixed cell, 6 runs (4 atoms, 1,760 k-points, spin-polarised): from 29 s (1 step) to 78 s (3 steps) on 16 vCPUs, summing to 5.0 min."]}}